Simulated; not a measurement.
{"formula": "Y3NbCo8", "space_group": "R3m", "property": "electric field gradients and quadrupole couplings", "method": {"name": "r²SCAN", "program": "dft", "known_error": "In our tests on 74 crystals, none a known magnet or with a U, 83 quadrupole couplings lay typically 10% from the measured ones, but small ones can be far off, and in four salts with nearly degenerate d orbitals Fe's Mössbauer splittings were mostly 1.6 to 3 times too large."}, "notes": ["The gradients are for atoms at rest. Vzz is the tensor's principal value of largest size. A coupling is the size of eQVzz/h, for the isotope's tabulated quadrupole moment Q (Stone, IAEA, INDC(NDS)-0833, 2021). A site's number counts its element's sites in the structure's order.", "The gradients are those of the magnetic state, whose order, uneven filling of the orbitals or slight distortion can give a site a gradient or an asymmetry that the structure's symmetry forbids. Where it makes a site's atoms differ, the largest is given. An NQR line leaves out the hyperfine field of that order, which would split it.", "The remaining notes are on the crystal's structure and ground state.", "r²SCAN puts the magnetic metals Cr, Fe and Co too low in energy beside many of their compounds, so one that has been made can seem unstable, most of all where that element is among its competing phases.", "r²SCAN can give a metal moments that are too large, or that the real one lacks, and can choose the wrong order."], "caution": "Some of these results are doubtful; see the notes after them.", "structure": {"cell": {"a": 4.999, "c": 24.438}, "sites": [["Y", "3a", 0, 0, 0], ["Y", "3a", 0, 0, 0.1261], ["Y", "3a", 0, 0, 0.5014], ["Nb", "3a", 0, 0, 0.6247], ["Co", "3a", 0, 0, 0.3131], ["Co", "3a", 0, 0, 0.8123], ["Co", "9b", 0.1643, 0.8357, 0.8993], ["Co", "9b", 0.1688, 0.8312, 0.3932]], "relaxed_in": "r²SCAN", "starting_structure": "a calculated one from the Alexandria database"}, "values": {"sites": {"Y1": {"Vzz_1e21_V_per_m2": 3.78, "asymmetry": 0.0}, "Y2": {"Vzz_1e21_V_per_m2": -0.29, "asymmetry": 0.0}, "Y3": {"Vzz_1e21_V_per_m2": -3.54, "asymmetry": 0.0}, "Nb": {"Vzz_1e21_V_per_m2": 0.07, "asymmetry": 0.0, "Vzz_axis": "along c (towards a neighbouring Y)", "isotope": "93Nb", "quadrupole_coupling_size_MHz": 0.544, "highest_NQR_line_MHz": 0.091}, "Co1": {"Vzz_1e21_V_per_m2": -4.5, "asymmetry": 0.0, "isotope": "59Co", "quadrupole_coupling_size_MHz": 45.7, "highest_NQR_line_MHz": 9.79}, "Co2": {"Vzz_1e21_V_per_m2": -3.62, "asymmetry": 0.0, "isotope": "59Co", "quadrupole_coupling_size_MHz": 36.8, "highest_NQR_line_MHz": 7.88}, "Co3": {"Vzz_1e21_V_per_m2": -4.0, "asymmetry": 0.01, "isotope": "59Co", "quadrupole_coupling_size_MHz": 40.6, "highest_NQR_line_MHz": 8.71}, "Co4": {"Vzz_1e21_V_per_m2": -4.3, "asymmetry": 0.14, "isotope": "59Co", "quadrupole_coupling_size_MHz": 43.7, "highest_NQR_line_MHz": 9.33}}}, "ground_state": {"method": "r²SCAN", "program": "dft", "energy_above_hull_meV_per_atom": 116, "magnetic_order": "ferrimagnetic", "kind_of_order_is_decided_in_this_method": false}, "notes_on_the_results": {"notes": ["At Nb, a coarser mesh of k-points changes the gradient by 14%.", "By Löwdin's projections, Nb's d orbitals hold 4.36 electrons, and dxy + dx²−y² − (dxz + dyz)/2 − dz² is −0.04, with z along the axis of Vzz. These counts move charge from anions to cations, so they compare only between sites with like neighbours, and to about 0.03 electron. A positive imbalance makes Vzz more positive, but uneven p orbitals, which aren't counted, often outweigh it.", "At Y1, Y2, Y3, Co1, Co2, Co3 and Co4, a coarser mesh of k-points may change the gradient by up to a quarter, or by 0.04 × 10²¹ V/m² where it is small.", "The remaining notes are on the crystal's structure and ground state.", "The magnetic order is undecided, since the lowest states are too close to rank with confidence."]}, "run_times": {"this_property": ["r²SCAN single point with electric field gradients, 2 runs (12 atoms, spin-polarised): 59 s (500 k-points) and 3.1 min (1,323 k-points) on 16 vCPUs.", "r²SCAN single point (12 atoms, 512 k-points, spin-polarised): 1.9 min on 16 vCPUs (Intel Xeon).", "Together these used 96 vCPU-minutes."]}}